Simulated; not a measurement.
{"formula": "Ba2AcNpO6", "space_group": "P2_1/c", "property": "magnetic ground state among collinear orders", "method": {"name": "r²SCAN+U (U = 1 eV on Np)", "program": "dft", "known_error": "Our tests don't give its error for the magnetic order of a compound of Np or Pu, and it can choose the wrong order, or give one to a crystal that really has none."}, "notes": ["The moments are spins alone, and a site's is that within a sphere whose radius is about 0.4 of its atom's shortest bond.", "A label such as O2 counts that element's sites, in the structure's order.", "The values with spin–orbit coupling rest on a further run, with no atom moved and the spins started along c. All the others leave it out. A small change in an actinide's spin doesn't show that the coupling matters little.", "The moments on neptunium are the spins alone, without the orbital moment, which opposes the spin and is usually as large or larger. The real moments on neptunium, and their order, may be quite different, or they may vanish.", "With spin–orbit coupling a gap in r²SCAN+U is usually too narrow, so it needn't be nearer the real one than the gap without."], "caution": "Some of these results are doubtful; see the notes after them.", "values": {"magnetic_order": "antiferromagnetic", "kind_of_order_is_decided_in_this_method": true, "net_moment_μB_per_formula_unit": 0.0, "site_moments_μB": {"Np": [1.85, -1.85], "O2": [0.05, -0.05], "O3": [0.04, -0.04]}, "with_spin_orbit": {"sizes_of_spin_moments_μB": {"Np": 1.72}}, "without_it_on_the_same_k_points": {"sizes_of_spin_moments_μB": {"Np": 1.85}}, "list_of_orders": [{"order": "the ground state's order (spins opposed in all of the Np–Np pairs at 6.33 Å and none at 6.37 Å)", "energy_meV_per_magnetic_atom": -0.8}, {"order": "spins opposed in 1/3 of the Np–Np pairs at 6.33 Å and 2/3 at 6.37 Å", "energy_meV_per_magnetic_atom": -0.6}, {"order": "spins opposed in 2/3 of the Np–Np pairs at 6.33 Å and 1/3 at 6.37 Å", "energy_meV_per_magnetic_atom": -0.5}, {"order": "spins opposed in 1/3 of the Np–Np pairs at 6.33 Å and 1/3 at 6.37 Å", "energy_meV_per_magnetic_atom": -0.3}, {"order": "parallel spins", "energy_meV_per_magnetic_atom": 0}]}, "structure": {"cell": {"a": 6.328, "b": 6.379, "c": 10.93, "beta": 124.83}, "sites": [["Ba", "4e", 0.2569, 0.0344, 0.7494], ["Ac", "2a", 0, 0, 0], ["Np", "2d", 0.5, 0, 0.5], ["O", "4e", 0.1735, 0.0347, 0.2685], ["O", "4e", 0.2718, 0.6888, 0.0444], ["O", "4e", 0.3642, 0.227, 0.0539]], "relaxed_in": "r²SCAN+U (U = 1 eV on Np)", "starting_structure": "a calculated one from the Alexandria database"}, "ground_state": {"method": "r²SCAN+U", "program": "dft", "energy_above_hull_meV_per_atom": 7}, "notes_on_the_results": {"notes": ["By their coarse meshes of k-points, the list's energies can be several meV off.", "The lowest orders that were compared lie within 1 meV per magnetic atom of each other, so in this method the crystal would order only below about 10 K, if at all, unless other pairs of spins couple more strongly.", "Spins are opposed in all of the Np–Np pairs at 6.33 Å and in none at 6.37 Å. The spins form alternating (1 0 −2) layers, 5.1 Å apart. With its spins parallel, the net moment is 2.00 μB per formula unit, which counts the spin outside the spheres too.", "This is the lowest state found from nine collinear starts. The list's distances and energies, per Np, are from rougher runs with fewer k-points, on the structure relaxed from parallel spins. With the full k-points, and relaxed only where that promised a gain, this state lies 0.8 meV per Np below parallel spins. Relaxing this order promised next to no gain, so its structure is the one to which the parallel start relaxed. The list leaves out further states, from −0.1 up.", "The electrons with a U may settle in several states, and this is the lowest that a search found in this cell.", "The ground state's band edges weren't searched for again with spin–orbit coupling, so its gap with that may be too wide."]}}